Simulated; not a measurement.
{"formula": "Mg2Mo3O8", "space_group": "P6_3mc", "property": "point defect", "of": {"defect": "Mo on Mg's site", "site": ["Mg", "2b", "1/3", "2/3", 0.4355]}, "method": {"name": "DD-RSH-CAM supercell at one k-point, with the atoms held where r²SCAN left them after a search in PBEsol, and corrected for its size", "program": "VASP 6.6.1, with our DFT code for the band gap and the permittivities, and pydefect 0.10.1 for the correction", "known_error": "This sort of defect wasn't checked systematically, but donors' levels deeper than 0.1 eV were 0.4 eV from measured ones on average, and anion vacancies' 0.2 eV."}, "notes": ["VASP then ran DD-RSH-CAM on four of the defect's structures and on the perfect cell, with the atoms held. Those are the states that were stable in r²SCAN or might become so, and the hybrid hasn't tested any other charge. The valence-band top is the perfect cell's highest level, moved by r²SCAN's step from its k-point to the true top, and the gap of 3.6 eV is DD-RSH-CAM's by our DFT code. DD-RSH-CAM's share of exact exchange falls from 100% at short range to 18% at long range, which is the inverse of the crystal's electronic permittivity, and is half way between at 0.3 Å. Where a band edge is made of d levels whose shell isn't full, DD-RSH-CAM's gap can be far too wide: by 1 to 3 eV in the monoxides from MnO to NiO (Liu et al., 2020, J. Phys.: Condens. Matter 32, 015502). In our tests it is 0.7 eV too wide in TiO₂, whose shell is empty, and in LiCoO₂, whose cobalt has no moment, it is 6.5 eV where HSE06 gives 4.2.", "Each charge's spin was chosen in PBEsol, at a k-point that splits degenerate levels, so a higher one may be the true one. Only the nearest neighbours are listed, so longer bonds may be left out.", "The remaining notes are on the crystal's structure and ground state.", "The gap in r²SCAN is typically 20 to 30% too narrow, by our tests."], "caution": "Some of these results are doubtful; see the notes after them.", "structure": {"cell": {"a": 5.754, "c": 9.923}, "sites": [["Mg", "2b", "1/3", "2/3", 0], ["Mg", "2b", "1/3", "2/3", 0.4355], ["Mo", "6c", 0.1455, 0.8545, 0.6968], ["O", "2a", 0, 0, 0.0543], ["O", "2b", "1/3", "2/3", 0.8024], ["O", "6c", 0.1674, 0.8326, 0.3138], ["O", "6c", 0.4875, 0.5125, 0.5806]], "relaxed_in": "r²SCAN", "starting_structure": "a measured one from the Crystallography Open Database"}, "values": {"host_band_gap_eV": 3.64, "stable_charges": [3, 2, 1, 0], "further_charges_may_be_stable": true, "transition_levels": [{"charges": "+3/+2", "above_valence_band_eV": 0.18, "below_conduction_band_eV": 3.47}, {"charges": "+2/+1", "above_valence_band_eV": 1.13, "below_conduction_band_eV": 2.51}, {"charges": "+1/0", "above_valence_band_eV": 2.81, "below_conduction_band_eV": 0.83}]}, "ground_state": {"method": "r²SCAN", "program": "our DFT code", "energy_above_hull_meV_per_atom": 0, "magnetic_order": "none"}, "notes_on_the_results": {"notes": ["Charges from +3 to 0 were calculated, in a supercell of 78 atoms whose images lie 9.9 Å apart. There, at one mean-value k-point, away from Γ, VASP relaxed 14 defect structures with PBEsol, and then, with r²SCAN, the best at each charge that the defect held. A relaxation stops, often at its first step in the second functional, once it is predicted to gain under 4 meV more in the first or 8 meV in the second, and that gain is counted. One that runs out of steps may have up to 50 meV left. The size correction (after Kumagai and Oba) uses a static permittivity of 6.8 to 13.8 by axis. Of two sites it is on the one that is lowest at a charge of +2, by 1.04 eV in PBEsol. Its other charges were started only there, and on another site its levels may differ.", "As the Fermi level rises through the gap, the defect's charge goes from +3 to +2, then +1, then 0. (+3/+2) lies 0.18 eV above the valence-band top and 3.47 eV below the conduction-band bottom. (+2/+1) lies 1.13 eV above the valence-band top and 2.51 eV below the conduction-band bottom. (+1/0) lies 2.81 eV above the valence-band top and 0.83 eV below the conduction-band bottom. No negative state was found to be stable in the gap.", "Counting from the valence-band top, the study from r²SCAN's energies, in HSE06's gap of 3.0 eV, has (+3/+2) at 0.42 eV; (+2/+1) at 0.97 eV; (+1/0) at 2.32 eV. That puts (+3/+2) 2.56 eV, (+2/+1) 2.01 eV and (+1/0) 0.66 eV below HSE06's conduction-band bottom.", "At a charge of +2, with two unpaired electrons and 83% of the atoms' spin on one Mo, it has 6 O at 1.99 to 2.07 Å, where Mg had 6 O at 2.05 to 2.11 Å. At a charge of +1, with three unpaired electrons and 76% of the atoms' spin on one Mo, it has 6 O at 2.02 to 2.11 Å, where Mg had 6 O at 2.05 to 2.11 Å. At a charge of +3, with one unpaired electron and 76% of the atoms' spin on one Mo, it has 6 O at 1.91 to 2.04 Å, where Mg had 6 O at 2.05 to 2.11 Å. At a charge of 0, with two unpaired electrons and 75% of the atoms' spin on two Mo, it has 6 O at 2.00 to 2.13 Å, where Mg had 6 O at 2.05 to 2.11 Å.", "At a charge of +3, DD-RSH-CAM leaves a force of 1.6 eV/Å, net of any in the perfect cell, on an atom, so that state might gain up to some tenths of an eV by relaxing.", "Where Mo has a partly filled d or f shell, its levels are less sure, since its structures and spins are r²SCAN's, and a hybrid too can misplace such a shell. No run was made at a negative charge, since the search stops where PBEsol shows no level of the defect's own for more electrons, so such a state isn't ruled out. That near the valence-band top, and at so high a charge, (+3/+2) may not lie in the gap at all, given the error of the correction for the cell's size.", "In the study in r²SCAN, the last hole at a charge of +3 is bound hardly more deeply, if at all, than one that traps itself in the perfect crystal, which gains 0.61 eV with its self-interaction avoided. So it may belong or pass to the host, and that charge may not be stable."]}, "run_times": {"this_property": ["Our DFT code, r²SCAN DFPT permittivity and Born charges with their ground state (26 atoms, 75 k-points, further k-points of its own for the field's response): 23 s on 16 vCPUs (AMD EPYC).", "Our DFT code, RPA@r²SCAN dielectric matrix at one q-point with its ground state (26 atoms, 4 k-points, 1,187 empty bands, 150 eV screening cutoff): 29 s on 16 vCPUs (AMD EPYC).", "Our DFT code, DD-RSH-CAM single point (26 atoms, 48 k-points): 53 s on 16 vCPUs (AMD EPYC).", "Our DFT code, DD-RSH-CAM's screened stand-in single point with band energies (26 atoms, 48 k-points, bands at 1 k-point): 74 s on 16 vCPUs (AMD EPYC).", "Our DFT code, r²SCAN single point (26 atoms, 48 k-points): 14 s on 4 vCPUs (Intel Xeon).", "Our DFT code, HSE06 single point with band energies (26 atoms, 48 k-points, bands at 1 k-point): 59 s on 16 vCPUs (AMD EPYC).", "Our DFT code, r²SCAN single point with band energies (26 atoms, 75 k-points, bands at 4 k-points): 21 s on 4 vCPUs (Intel Xeon).", "Our DFT code, r²SCAN DFPT Γ-point phonons, permittivity and Born charges with their ground state (26 atoms, 75 k-points, further k-points of its own for the field's response): 3.0 min on 16 vCPUs (Intel Xeon).", "pydefect, finite-size charge corrections, 14 runs: 2 to 3 s each on 4 vCPUs, summing to 39 s.", "Its runs, timed or not, include those on the perfect crystal, and the semilocal search for the defect's structures."]}}